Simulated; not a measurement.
{"formula": "BaGa2SiSe6", "space_group": "P1", "property": "dielectric response", "method": {"name": "r²SCAN perturbation theory for the field, and r²SCAN+rVV10 finite displacements for the vibrations, at 0 K", "program": "dft", "known_error": "In our tests against measurements, in r²SCAN, electronic permittivities of main-group and closed-shell compounds were typically 4% too high (65 crystals), and static ones under 20 were 4% off (85, mostly measured at room temperature)."}, "notes": ["The indices and the reflectance, at normal incidence, hold well below the gap and above the vibrations, and the polarisability is by Clausius and Mossotti's relation. A single permittivity is a mean over directions, and the single index and the reflectance follow from the mean electronic permittivity. The principal indices are listed lowest first, and the birefringence is their spread.", "Tensors have x along a and y in the plane of a and b, and a Born tensor is that of the atom at its site's listed position, with a row for each direction of the field. An element's sites are numbered in the structure's order.", "The listed frequencies are harmonic, at Γ and transverse, with each degenerate set given once. Stability away from Γ wasn't calculated.", "The static permittivity is for a cell that keeps its shape, so it leaves out any part from a piezoelectric strain.", "The remaining notes are on the crystal's structure and ground state.", "The gap in r²SCAN+rVV10 is typically 20 to 30% too narrow, by our tests."], "values": {"static_permittivity": 12.8, "electronic_permittivity": 6.23, "ionic_permittivity": 6.53, "refractive_index": 2.5, "principal_refractive_indices": [2.463, 2.468, 2.555], "birefringence": 0.092, "reflectance_below_the_gap": 0.183, "electronic_polarisability_Å3_per_formula_unit": 39.7, "static_permittivity_tensor": [[12.8, 0.4, 0], [0.4, 13.3, 0.9], [0, 0.9, 12.2]], "electronic_permittivity_tensor": [[6.11, 0.08, 0.09], [0.08, 6.32, 0.2], [0.09, 0.2, 6.25]], "born_charges_e": [{"site": "Ba", "mean": 3.07, "tensor": [[3.06, 0.06, 0.17], [-0.04, 3.07, 0.17], [0.14, 0.03, 3.08]]}, {"site": "Ga1", "mean": 2.53, "tensor": [[2.36, -0.08, 0.07], [0.33, 2.85, 0.55], [-0.18, -0.55, 2.39]]}, {"site": "Ga2", "mean": 2.58, "tensor": [[2.51, -0.28, -0.62], [0.2, 2.36, -0.18], [0.39, 0.45, 2.88]]}, {"site": "Si", "mean": 2.57, "tensor": [[2.8, 0.51, 0.63], [-0.61, 2.51, -0.35], [-0.27, 0.27, 2.4]]}, {"site": "Se1", "mean": -1.78, "tensor": [[-2.12, -0.58, -0.27], [-0.35, -1.71, -0.25], [-0.32, -0.41, -1.51]]}, {"site": "Se2", "mean": -1.77, "tensor": [[-1.34, -0.1, -0.37], [0.12, -2.23, -0.43], [-0.13, -0.42, -1.75]]}, {"site": "Se3", "mean": -1.76, "tensor": [[-1.69, 0.34, -0.09], [0.44, -2.09, 0.44], [0.05, 0.29, -1.51]]}, {"site": "Se4", "mean": -1.88, "tensor": [[-1.65, -0.19, -0.09], [-0.36, -1.48, -0.3], [-0.28, -0.14, -2.51]]}, {"site": "Se5", "mean": -1.69, "tensor": [[-2.27, 0.3, 0.35], [0.31, -1.38, -0.07], [0.31, -0.09, -1.43]]}, {"site": "Se6", "mean": -1.87, "tensor": [[-1.68, 0.01, 0.23], [-0.04, -1.88, 0.41], [0.29, 0.57, -2.04]]}], "infrared_active_frequencies_cm-1": [51, 53, 60, 73, 80, 82, 88, 92, 94, 109, 120, 122, 128, 142, 146, 190, 200, 222, 225, 236, 251, 253, 264, 272, 404, 426, 436], "permittivity_that_each_adds": [1.23, 1.49, 1.0, 0.17, 0.08, 0.05, 0.12, 0.24, 0.06, 0.27, 0.23, 0.01, 0.14, 0.01, 0.04, 0.01, 0.02, 0.05, 0.18, 0.22, 0.08, 0.28, 0.13, 0.09, 0.11, 0.12, 0.09], "other_optical_frequencies_cm-1": [], "highest_polar_longitudinal_frequency_cm-1": 447}, "structure": {"cell": {"a": 6.411, "b": 6.518, "c": 6.644, "alpha": 98.99, "beta": 103.7, "gamma": 98.1}, "sites": [["Ba", "1a", 0, 0, 0], ["Ga", "1a", 0.5352, 0.395, 0.8318], ["Ga", "1a", 0.7988, 0.5354, 0.423], ["Si", "1a", 0.3809, 0.8255, 0.5637], ["Se", "1a", 0.1252, 0.5983, 0.2958], ["Se", "1a", 0.244, 0.131, 0.5821], ["Se", "1a", 0.4367, 0.7412, 0.8892], ["Se", "1a", 0.5724, 0.2576, 0.1487], ["Se", "1a", 0.6999, 0.8804, 0.4719], ["Se", "1a", 0.8844, 0.4487, 0.7651]], "relaxed_in": "r²SCAN+rVV10", "starting_structure": "a calculated one from the Materials Project"}, "ground_state": {"method": "r²SCAN+rVV10", "program": "dft", "energy_above_hull_meV_per_atom": 0, "magnetic_order": "none"}, "notes_on_the_results": {"notes": ["Of the 6.53 that the ions add to the mean permittivity, 1.49 comes from the vibration at 53 cm⁻¹ (kinetic energy 78% Ba and 16% Se), 1.23 from that at 51 cm⁻¹ (77% Ba and 16% Se) and 1.00 from that at 60 cm⁻¹ (70% Ba, 19% Se and 11% Ga). The polar vibrations' mean frequency, weighted by what each adds and taken over inverse squares, is 67 cm⁻¹.", "The lowest optical vibration's kinetic energy is 77% Ba and 16% Se, and the highest one's 83% Si and 17% Se."]}, "run_times": {"this_property": ["r²SCAN+rVV10 finite-difference Γ-point phonons with their ground state (10 atoms, 60 k-points): 4.6 min on 16 vCPUs (AMD EPYC).", "r²SCAN DFPT permittivity and Born charges with their ground state (10 atoms, 60 k-points, further k-points of its own for the field's response): 48 s on 16 vCPUs (AMD EPYC).", "Together these used 86 vCPU-minutes."]}}